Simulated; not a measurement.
{"material": "amorphous Lu₀.₆Y₀.₄O₁.₂₉N₀.₁₄ on 4H-SiC", "family": "amorphous insulators on GaN and silicon carbide", "design": {"channel": "4H-SiC", "host": "Lu", "guest": "Y", "share": 0.4, "nitrogen": 0.1}, "what": "one periodic stack of amorphous Lu₀.₆Y₀.₄O₁.₂₉N₀.₁₄ and 4H-SiC(0001), with two interfaces", "formula": "Lu23Y15C120H24N6O60Si120", "method": "Quenched from the melt with the learned potential PET-MAD, and partly relaxed in r²SCAN with the channel's inner planes held. The barriers use this stack's line-up, HSE06 edges for the channel, and dielectric-dependent PBE0 edges for the vibrating glass. The channel is two mirrored halves, whose backs are capped with hydrogen and face each other across a gap.", "check_against_measurements": {"summary": "Barriers for holes were compared with 18 photoemission values from three groups, mostly of simple oxides on GaN. A change of insulator within one group's values was 0.63 eV off, against 1.03 eV for predicting no change, but among the metal oxides alone it was hardly better than predicting no change. Barriers for electrons failed the same check (1.6 eV off, no better than no change), and oxynitrides, the interface's own dipole and the other properties are unchecked.", "properties": {"barrier for holes": {"bar": "missed, with an error in a change of 0.63 eV, where 0.5 was allowed and predicting no change gives 1.03", "least_change_taken_as_resolved": "0.65 eV"}}, "failed": {"barrier for electrons": "an error in a change of 1.63 eV, against a bar of 0.50 and 1.60 for predicting no change"}}, "known_limit": "Against 12 measured cases on GaN and SiC, ten of this method's conduction edges were within about 0.8 eV, as often high as low. MgO's was about 3 eV too low, and that of an oxide of Al and Ti 1.5 eV too high. So a change in the barrier for electrons between insulators was no better than predicting none.", "caveats": ["By our own rule, a cell is partly crystallised if its cations' strongest Bragg peak is over half a perfect crystal's. Glassy ones have 0.15 to 0.4 of it, and some lie between.", "The hybrid's gaps of these glasses can miss those of real films by about 2 eV either way. Silica's is 9.9 eV against a measured 8.9 (Afanas'ev and Stesmans, 2000), and MgO's barriers on GaN are 2.3 eV for holes and 0.1 for electrons, against a measured 1.2 and 2.8 (Supardan and colleagues, 2019)."], "quench_ps": 13.8, "partly_crystallised": false, "strongest_bragg_peak_of_the_cations": 0.22, "barriers_ev": {"electrons": -0.201, "holes": 1.511}, "r2scan_gap_at_one_k_point_ev": 1.61, "largest_force_left_ev_angstrom": 0.068, "structure_from_learned_potential": {"lattice_angstrom": [[9.228, 5.328, 0.0], [-9.228, 5.328, 0.0], [0.0, 0.0, 45.261]], "sites_fractional": [["Si", 0.9987, 0.4951, 0.6093], ["Si", 0.1583, 0.8324, 0.6054], ["Si", 0.007, 0.0164, 0.608], ["Si", 0.1703, 0.3377, 0.6054], ["Si", 0.3328, 0.6736, 0.6052], ["Si", 0.3412, 0.1668, 0.6052], ["Si", 0.493, 0.502, 0.6045], ["Si", 0.6696, 0.8291, 0.6039], ["Si", 0.4984, 0.9964, 0.6081], ["Si", 0.6688, 0.3389, 0.6043], ["Si", 0.8341, 0.6684, 0.6033], ["Si", 0.8227, 0.1586, 0.6058], ["C", 0.1612, 0.6649, 0.5927], ["C", 0.3319, 0.9958, 0.5922], ["C", 0.1747, 0.173, 0.5919], ["C", 0.3307, 0.5052, 0.5909], ["C", 0.5029, 0.8349, 0.5916], ["C", 0.5012, 0.3376, 0.5913], ["C", 0.6642, 0.662, 0.5902], ["C", 0.8344, 0.0007, 0.5917], ["C", 0.6618, 0.1668, 0.5922], ["C", 0.8383, 0.5016, 0.5917], ["C", 0.9981, 0.8412, 0.5917], ["C", 0.9963, 0.3288, 0.5935], ["Si", 0.1649, 0.6657, 0.5505], ["Si", 0.3331, 0.9989, 0.5503], ["Si", 0.1678, 0.1674, 0.5502], ["Si", 0.3328, 0.5009, 0.5495], ["Si", 0.5003, 0.834, 0.55], ["Si", 0.5001, 0.3341, 0.5497], ["Si", 0.6659, 0.6656, 0.5492], ["Si", 0.834, 0.0004, 0.55], ["Si", 0.6655, 0.1661, 0.5502], ["Si", 0.8351, 0.5001, 0.5499], ["Si", 1.0, 0.8357, 0.55], ["Si", 0.999, 0.3327, 0.5507], ["C", 0.1667, 0.5, 0.5361], ["C", 0.3333, 0.8333, 0.5361], ["C", 0.1667, 1.0, 0.5361], ["C", 0.3333, 0.3333, 0.5361], ["C", 0.5, 0.6667, 0.5361], ["C", 0.5, 0.1667, 0.5361], ["C", 0.6667, 0.5, 0.5361], ["C", 0.8333, 0.8333, 0.5361], ["C", 0.6667, 1.0, 0.5361], ["C", 0.8333, 0.3333, 0.5361], ["C", 0.0, 0.6667, 0.5361], ["C", 0.0, 0.1667, 0.5361], ["Si", 0.1667, 0.5, 0.4942], ["Si", 0.3333, 0.8333, 0.4942], ["Si", 0.1667, 1.0, 0.4942], ["Si", 0.3333, 0.3333, 0.4942], ["Si", 0.5, 0.6667, 0.4942], ["Si", 0.5, 0.1667, 0.4942], ["Si", 0.6667, 0.5, 0.4942], ["Si", 0.8333, 0.8333, 0.4942], ["Si", 0.6667, 1.0, 0.4942], ["Si", 0.8333, 0.3333, 0.4942], ["Si", 0.0, 0.6667, 0.4942], ["Si", 0.0, 0.1667, 0.4942], ["C", 0.1667, 0.6667, 0.4803], ["C", 0.3333, 0.0, 0.4803], ["C", 0.1667, 0.1667, 0.4803], ["C", 0.3333, 0.5, 0.4803], ["C", 0.5, 0.8333, 0.4803], ["C", 0.5, 0.3333, 0.4803], ["C", 0.6667, 0.6667, 0.4803], ["C", 0.8333, 0.0, 0.4803], ["C", 0.6667, 0.1667, 0.4803], ["C", 0.8333, 0.5, 0.4803], ["C", 0.0, 0.8333, 0.4803], ["C", 0.0, 0.3333, 0.4803], ["Si", 0.1667, 0.6667, 0.4386], ["Si", 0.3333, 0.0, 0.4386], ["Si", 0.1667, 0.1667, 0.4386], ["Si", 0.3333, 0.5, 0.4386], ["Si", 0.5, 0.8333, 0.4386], ["Si", 0.5, 0.3333, 0.4386], ["Si", 0.6667, 0.6667, 0.4386], ["Si", 0.8333, 0.0, 0.4386], ["Si", 0.6667, 0.1667, 0.4386], ["Si", 0.8333, 0.5, 0.4386], ["Si", 0.0, 0.8333, 0.4386], ["Si", 0.0, 0.3333, 0.4386], ["C", 1.0, 0.5, 0.4248], ["C", 0.1667, 0.8333, 0.4248], ["C", 0.0, 0.0, 0.4248], ["C", 0.1667, 0.3333, 0.4248], ["C", 0.3333, 0.6667, 0.4248], ["C", 0.3333, 0.1667, 0.4248], ["C", 0.5, 0.5, 0.4248], ["C", 0.6667, 0.8333, 0.4248], ["C", 0.5, 1.0, 0.4248], ["C", 0.6667, 0.3333, 0.4248], ["C", 0.8333, 0.6667, 0.4248], ["C", 0.8333, 0.1667, 0.4248], ["Si", 1.0, 0.5, 0.383], ["Si", 0.1667, 0.8333, 0.383], ["Si", 0.0, 0.0, 0.383], ["Si", 0.1667, 0.3333, 0.383], ["Si", 0.3333, 0.6667, 0.383], ["Si", 0.3333, 0.1667, 0.383], ["Si", 0.5, 0.5, 0.383], ["Si", 0.6667, 0.8333, 0.383], ["Si", 0.5, 1.0, 0.383], ["Si", 0.6667, 0.3333, 0.383], ["Si", 0.8333, 0.6667, 0.383], ["Si", 0.8333, 0.1667, 0.383], ["C", 0.1667, 0.6667, 0.369], ["C", 0.3333, 0.0, 0.369], ["C", 0.1667, 0.1667, 0.369], ["C", 0.3333, 0.5, 0.369], ["C", 0.5, 0.8333, 0.369], ["C", 0.5, 0.3333, 0.369], ["C", 0.6667, 0.6667, 0.369], ["C", 0.8333, 0.0, 0.369], ["C", 0.6667, 0.1667, 0.369], ["C", 0.8333, 0.5, 0.369], ["C", 0.0, 0.8333, 0.369], ["C", 0.0, 0.3333, 0.369], ["H", 0.1667, 0.6667, 0.3454], ["H", 0.3333, 0.0, 0.3454], ["H", 0.1667, 0.1667, 0.3454], ["H", 0.3333, 0.5, 0.3454], ["H", 0.5, 0.8333, 0.3454], ["H", 0.5, 0.3333, 0.3454], ["H", 0.6667, 0.6667, 0.3454], ["H", 0.8333, 0.0, 0.3454], ["H", 0.6667, 0.1667, 0.3454], ["H", 0.8333, 0.5, 0.3454], ["H", 0.0, 0.8333, 0.3454], ["H", 0.0, 0.3333, 0.3454], ["Si", 0.9972, 0.4999, 0.9988], ["Si", 0.1678, 0.8376, 0.9983], ["Si", 0.9988, 0.0015, 0.9979], ["Si", 0.1585, 0.3322, 0.0002], ["Si", 0.3329, 0.6668, 0.0075], ["Si", 0.3303, 0.1708, 0.9966], ["Si", 0.5033, 0.5014, 0.9985], ["Si", 0.6705, 0.8317, 0.9994], ["Si", 0.4995, 0.0024, 0.9984], ["Si", 0.6647, 0.3364, 0.0009], ["Si", 0.8363, 0.6687, 0.9995], ["Si", 0.8301, 0.1655, 0.0002], ["C", 0.1658, 0.6684, 0.0132], ["C", 0.3339, 0.0027, 0.0122], ["C", 0.1642, 0.1679, 0.0132], ["C", 0.3331, 0.4991, 0.0133], ["C", 0.5013, 0.8353, 0.0129], ["C", 0.4969, 0.3345, 0.0139], ["C", 0.6677, 0.666, 0.0137], ["C", 0.8326, 0.0, 0.0138], ["C", 0.6636, 0.1661, 0.0137], ["C", 0.8343, 0.5022, 0.0141], ["C", 0.002, 0.8358, 0.0132], ["C", 0.9953, 0.334, 0.0143], ["Si", 0.1657, 0.6671, 0.056], ["Si", 0.3335, 0.0014, 0.0546], ["Si", 0.166, 0.1663, 0.0548], ["Si", 0.3336, 0.4988, 0.0561], ["Si", 0.501, 0.8347, 0.056], ["Si", 0.4992, 0.3334, 0.0552], ["Si", 0.6674, 0.6662, 0.0553], ["Si", 0.834, 0.0001, 0.0553], ["Si", 0.6657, 0.1665, 0.0554], ["Si", 0.8334, 0.5003, 0.0555], ["Si", 0.0006, 0.8344, 0.055], ["Si", 0.9985, 0.3328, 0.0556], ["C", 0.1667, 0.5, 0.0694], ["C", 0.3333, 0.8333, 0.0694], ["C", 0.1667, 1.0, 0.0694], ["C", 0.3333, 0.3333, 0.0694], ["C", 0.5, 0.6667, 0.0694], ["C", 0.5, 0.1667, 0.0694], ["C", 0.6667, 0.5, 0.0694], ["C", 0.8333, 0.8333, 0.0694], ["C", 0.6667, 1.0, 0.0694], ["C", 0.8333, 0.3333, 0.0694], ["C", 0.0, 0.6667, 0.0694], ["C", 0.0, 0.1667, 0.0694], ["Si", 0.1667, 0.5, 0.1113], ["Si", 0.3333, 0.8333, 0.1113], ["Si", 0.1667, 1.0, 0.1113], ["Si", 0.3333, 0.3333, 0.1113], ["Si", 0.5, 0.6667, 0.1113], ["Si", 0.5, 0.1667, 0.1113], ["Si", 0.6667, 0.5, 0.1113], ["Si", 0.8333, 0.8333, 0.1113], ["Si", 0.6667, 1.0, 0.1113], ["Si", 0.8333, 0.3333, 0.1113], ["Si", 0.0, 0.6667, 0.1113], ["Si", 0.0, 0.1667, 0.1113], ["C", 0.1667, 0.6667, 0.1252], ["C", 0.3333, 0.0, 0.1252], ["C", 0.1667, 0.1667, 0.1252], ["C", 0.3333, 0.5, 0.1252], ["C", 0.5, 0.8333, 0.1252], ["C", 0.5, 0.3333, 0.1252], ["C", 0.6667, 0.6667, 0.1252], ["C", 0.8333, 0.0, 0.1252], ["C", 0.6667, 0.1667, 0.1252], ["C", 0.8333, 0.5, 0.1252], ["C", 0.0, 0.8333, 0.1252], ["C", 0.0, 0.3333, 0.1252], ["Si", 0.1667, 0.6667, 0.1669], ["Si", 0.3333, 0.0, 0.1669], ["Si", 0.1667, 0.1667, 0.1669], ["Si", 0.3333, 0.5, 0.1669], ["Si", 0.5, 0.8333, 0.1669], ["Si", 0.5, 0.3333, 0.1669], ["Si", 0.6667, 0.6667, 0.1669], ["Si", 0.8333, 0.0, 0.1669], ["Si", 0.6667, 0.1667, 0.1669], ["Si", 0.8333, 0.5, 0.1669], ["Si", 0.0, 0.8333, 0.1669], ["Si", 0.0, 0.3333, 0.1669], ["C", 1.0, 0.5, 0.1807], ["C", 0.1667, 0.8333, 0.1807], ["C", 0.0, 0.0, 0.1807], ["C", 0.1667, 0.3333, 0.1807], ["C", 0.3333, 0.6667, 0.1807], ["C", 0.3333, 0.1667, 0.1807], ["C", 0.5, 0.5, 0.1807], ["C", 0.6667, 0.8333, 0.1807], ["C", 0.5, 1.0, 0.1807], ["C", 0.6667, 0.3333, 0.1807], ["C", 0.8333, 0.6667, 0.1807], ["C", 0.8333, 0.1667, 0.1807], ["Si", 1.0, 0.5, 0.2225], ["Si", 0.1667, 0.8333, 0.2225], ["Si", 0.0, 0.0, 0.2225], ["Si", 0.1667, 0.3333, 0.2225], ["Si", 0.3333, 0.6667, 0.2225], ["Si", 0.3333, 0.1667, 0.2225], ["Si", 0.5, 0.5, 0.2225], ["Si", 0.6667, 0.8333, 0.2225], ["Si", 0.5, 1.0, 0.2225], ["Si", 0.6667, 0.3333, 0.2225], ["Si", 0.8333, 0.6667, 0.2225], ["Si", 0.8333, 0.1667, 0.2225], ["C", 0.1667, 0.6667, 0.2365], ["C", 0.3333, 0.0, 0.2365], ["C", 0.1667, 0.1667, 0.2365], ["C", 0.3333, 0.5, 0.2365], ["C", 0.5, 0.8333, 0.2365], ["C", 0.5, 0.3333, 0.2365], ["C", 0.6667, 0.6667, 0.2365], ["C", 0.8333, 0.0, 0.2365], ["C", 0.6667, 0.1667, 0.2365], ["C", 0.8333, 0.5, 0.2365], ["C", 0.0, 0.8333, 0.2365], ["C", 0.0, 0.3333, 0.2365], ["H", 0.1667, 0.6667, 0.2601], ["H", 0.3333, 0.0, 0.2601], ["H", 0.1667, 0.1667, 0.2601], ["H", 0.3333, 0.5, 0.2601], ["H", 0.5, 0.8333, 0.2601], ["H", 0.5, 0.3333, 0.2601], ["H", 0.6667, 0.6667, 0.2601], ["H", 0.8333, 0.0, 0.2601], ["H", 0.6667, 0.1667, 0.2601], ["H", 0.8333, 0.5, 0.2601], ["H", 0.0, 0.8333, 0.2601], ["H", 0.0, 0.3333, 0.2601], ["O", 0.3329, 0.8271, 0.8523], ["Y", 0.355, 0.5566, 0.8038], ["Y", 0.2432, 0.9679, 0.8701], ["O", 0.5036, 0.8167, 0.9082], ["Lu", 0.6964, 0.4578, 0.7348], ["Lu", 0.7396, 0.2336, 0.8718], ["N", 0.3294, 0.1793, 0.9594], ["Lu", 0.1966, 0.3441, 0.7457], ["O", 0.1696, 0.8316, 0.9621], ["O", 0.4027, 0.0224, 0.9037], ["O", 0.832, 0.9303, 0.6992], ["Lu", 0.2397, 0.1809, 0.672], ["O", 0.9924, 0.993, 0.9622], ["O", 0.8227, 0.161, 0.9641], ["O", 0.6011, 0.3008, 0.8492], ["O", 0.7946, 0.1344, 0.6423], ["O", 0.1042, 0.8792, 0.8255], ["O", 0.7775, 0.2022, 0.791], ["O", 0.5138, 0.7223, 0.6985], ["O", 0.6743, 0.3565, 0.6407], ["Lu", 0.974, 0.5328, 0.6941], ["O", 0.5022, 0.504, 0.9623], ["O", 0.9658, 0.3652, 0.8554], ["Y", 0.0313, 0.173, 0.8742], ["O", 0.3858, 0.0912, 0.7954], ["N", 0.1655, 0.9867, 0.7], ["O", 0.3308, 0.6884, 0.6413], ["Y", 0.696, 0.5111, 0.9304], ["O", 0.0352, 0.9714, 0.8863], ["Lu", 0.6811, 0.9766, 0.9344], ["O", 0.4652, 0.9885, 0.7073], ["O", 0.7387, 0.7912, 0.8342], ["Lu", 0.7332, 0.9806, 0.8084], ["N", 0.1192, 0.745, 0.8938], ["O", 0.8415, 0.6708, 0.9634], ["O", 0.9951, 0.4751, 0.6461], ["O", 0.3459, 0.5669, 0.8536], ["O", 0.371, 0.1685, 0.6409], ["Lu", 0.0142, 0.005, 0.7341], ["Y", 0.5966, 0.1907, 0.6746], ["Y", 0.3597, 0.0704, 0.7423], ["O", 0.1781, 0.3362, 0.794], ["O", 0.2011, 0.3384, 0.6973], ["Y", 0.9646, 0.3329, 0.9335], ["O", 0.9332, 0.5231, 0.7401], ["O", 0.1348, 0.5951, 0.8104], ["O", 0.1487, 0.3439, 0.9648], ["O", 0.7942, 0.516, 0.792], ["O", 0.505, 0.998, 0.9611], ["O", 0.3163, 0.5699, 0.7545], ["Lu", 0.3295, 0.5472, 0.6727], ["O", 0.1343, 0.826, 0.6416], ["O", 0.8186, 0.2829, 0.6977], ["Y", 0.3075, 0.8148, 0.9261], ["O", 0.4827, 0.3652, 0.9066], ["Y", 0.6095, 0.2808, 0.8019], ["Lu", 0.3128, 0.3497, 0.9366], ["O", 0.4953, 0.7988, 0.8048], ["Lu", 0.0065, 0.6808, 0.7735], ["Lu", 0.6501, 0.5137, 0.6645], ["O", 0.6812, 0.8113, 0.6395], ["Lu", 0.504, 0.1856, 0.9351], ["Y", 0.9589, 0.8509, 0.6695], ["Lu", 0.9057, 0.7856, 0.8613], ["Lu", 0.7588, 0.1616, 0.7432], ["O", 0.5993, 0.2403, 0.7507], ["O", 0.832, 0.665, 0.6392], ["Lu", 0.1567, 0.6012, 0.8605], ["O", 0.4761, 0.5064, 0.6413], ["N", 0.5001, 0.9874, 0.6461], ["Lu", 0.6907, 0.7777, 0.7332], ["O", 0.8354, 0.1248, 0.9009], ["O", 0.7467, 0.3345, 0.912], ["O", 0.6691, 0.8286, 0.9641], ["O", 0.5989, 0.5699, 0.7529], ["O", 0.2129, 0.1517, 0.7564], ["N", 0.8871, 0.8153, 0.7627], ["O", 0.9628, 0.1169, 0.8238], ["Y", 0.5236, 0.8026, 0.8612], ["O", 0.2461, 0.8333, 0.7588], ["Y", 0.9815, 0.2417, 0.6691], ["Lu", 0.7, 0.6439, 0.7959], ["Y", 0.167, 0.1124, 0.8069], ["Lu", 0.4543, 0.3788, 0.8593], ["Y", 0.3229, 0.8642, 0.8064], ["O", 0.656, 0.0313, 0.8457], ["Lu", 0.6402, 0.9148, 0.6708], ["O", 0.1487, 0.3435, 0.9052], ["O", 0.805, 0.6937, 0.9008], ["O", 0.2556, 0.1914, 0.8513], ["Y", 0.9979, 0.8399, 0.932], ["O", 0.6624, 0.3424, 0.9654], ["O", 0.6405, 0.9306, 0.7513], ["Lu", 0.298, 0.866, 0.6716], ["O", 0.0032, 0.5059, 0.9633], ["O", 0.1835, 0.3545, 0.6418], ["N", 0.0281, 0.0553, 0.6456], ["O", 0.5382, 0.3428, 0.6967], ["Lu", 0.3782, 0.7646, 0.7336], ["O", 0.8207, 0.6134, 0.6968], ["Lu", 0.99, 0.3334, 0.81], ["O", 0.9721, 0.1878, 0.7404], ["O", 0.5053, 0.4659, 0.8139], ["O", 0.2141, 0.6609, 0.6971]]}, "structure_after_r2scan": {"lattice_angstrom": [[9.228, 5.328, 0.0], [-9.228, 5.328, 0.0], [0.0, 0.0, 45.261]], "sites_fractional": [["Si", 0.9998, 0.4949, 0.6094], ["Si", 0.1593, 0.8315, 0.6054], ["Si", 0.0064, 0.0151, 0.608], ["Si", 0.173, 0.3373, 0.6049], ["Si", 0.3335, 0.6726, 0.6053], ["Si", 0.3419, 0.1666, 0.6052], ["Si", 0.4953, 0.5019, 0.6044], ["Si", 0.6697, 0.8287, 0.6041], ["Si", 0.4985, 0.9951, 0.6083], ["Si", 0.6692, 0.3381, 0.604], ["Si", 0.8345, 0.6674, 0.6033], ["Si", 0.8215, 0.1574, 0.6058], ["C", 0.1623, 0.6644, 0.5929], ["C", 0.3322, 0.9955, 0.5923], ["C", 0.1748, 0.1717, 0.5919], ["C", 0.3325, 0.5051, 0.5909], ["C", 0.5032, 0.8339, 0.5918], ["C", 0.5018, 0.337, 0.5913], ["C", 0.6653, 0.6625, 0.5903], ["C", 0.8339, 0.0003, 0.5918], ["C", 0.662, 0.1662, 0.5922], ["C", 0.8389, 0.5009, 0.5917], ["C", 0.9987, 0.8399, 0.592], ["C", 0.9971, 0.3278, 0.594], ["Si", 0.165, 0.6656, 0.5505], ["Si", 0.3332, 0.9988, 0.5504], ["Si", 0.168, 0.167, 0.5501], ["Si", 0.3333, 0.5011, 0.5495], ["Si", 0.5004, 0.8337, 0.5501], ["Si", 0.5001, 0.3341, 0.5496], ["Si", 0.666, 0.6656, 0.5492], ["Si", 0.8339, 0.0002, 0.5501], ["Si", 0.6653, 0.1659, 0.5501], ["Si", 0.8354, 0.5001, 0.55], ["Si", 1.0, 0.8355, 0.5501], ["Si", 0.999, 0.3322, 0.5507], ["C", 0.1667, 0.5, 0.5361], ["C", 0.3333, 0.8333, 0.5361], ["C", 0.1667, 1.0, 0.5361], ["C", 0.3333, 0.3333, 0.5361], ["C", 0.5, 0.6667, 0.5361], ["C", 0.5, 0.1667, 0.5361], ["C", 0.6667, 0.5, 0.5361], ["C", 0.8333, 0.8333, 0.5361], ["C", 0.6667, 1.0, 0.5361], ["C", 0.8333, 0.3333, 0.5361], ["C", 0.0, 0.6667, 0.5361], ["C", 0.0, 0.1667, 0.5361], ["Si", 0.1667, 0.5, 0.4942], ["Si", 0.3333, 0.8333, 0.4942], ["Si", 0.1667, 1.0, 0.4942], ["Si", 0.3333, 0.3333, 0.4942], ["Si", 0.5, 0.6667, 0.4942], ["Si", 0.5, 0.1667, 0.4942], ["Si", 0.6667, 0.5, 0.4942], ["Si", 0.8333, 0.8333, 0.4942], ["Si", 0.6667, 1.0, 0.4942], ["Si", 0.8333, 0.3333, 0.4942], ["Si", 0.0, 0.6667, 0.4942], ["Si", 0.0, 0.1667, 0.4942], ["C", 0.1667, 0.6667, 0.4803], ["C", 0.3333, 0.0, 0.4803], ["C", 0.1667, 0.1667, 0.4803], ["C", 0.3333, 0.5, 0.4803], ["C", 0.5, 0.8333, 0.4803], ["C", 0.5, 0.3333, 0.4803], ["C", 0.6667, 0.6667, 0.4803], ["C", 0.8333, 0.0, 0.4803], ["C", 0.6667, 0.1667, 0.4803], ["C", 0.8333, 0.5, 0.4803], ["C", 0.0, 0.8333, 0.4803], ["C", 0.0, 0.3333, 0.4803], ["Si", 0.1667, 0.6667, 0.4386], ["Si", 0.3333, 0.0, 0.4386], ["Si", 0.1667, 0.1667, 0.4386], ["Si", 0.3333, 0.5, 0.4386], ["Si", 0.5, 0.8333, 0.4386], ["Si", 0.5, 0.3333, 0.4386], ["Si", 0.6667, 0.6667, 0.4386], ["Si", 0.8333, 0.0, 0.4386], ["Si", 0.6667, 0.1667, 0.4386], ["Si", 0.8333, 0.5, 0.4386], ["Si", 0.0, 0.8333, 0.4386], ["Si", 0.0, 0.3333, 0.4386], ["C", 1.0, 0.5, 0.4248], ["C", 0.1667, 0.8333, 0.4248], ["C", 0.0, 0.0, 0.4248], ["C", 0.1667, 0.3333, 0.4248], ["C", 0.3333, 0.6667, 0.4248], ["C", 0.3333, 0.1667, 0.4248], ["C", 0.5, 0.5, 0.4248], ["C", 0.6667, 0.8333, 0.4248], ["C", 0.5, 1.0, 0.4248], ["C", 0.6667, 0.3333, 0.4248], ["C", 0.8333, 0.6667, 0.4248], ["C", 0.8333, 0.1667, 0.4248], ["Si", 1.0, 0.5, 0.383], ["Si", 0.1667, 0.8333, 0.383], ["Si", 0.0, 0.0, 0.383], ["Si", 0.1667, 0.3333, 0.383], ["Si", 0.3333, 0.6667, 0.383], ["Si", 0.3333, 0.1667, 0.383], ["Si", 0.5, 0.5, 0.383], ["Si", 0.6667, 0.8333, 0.383], ["Si", 0.5, 1.0, 0.383], ["Si", 0.6667, 0.3333, 0.383], ["Si", 0.8333, 0.6667, 0.383], ["Si", 0.8333, 0.1667, 0.383], ["C", 0.1667, 0.6667, 0.369], ["C", 0.3333, 0.0, 0.369], ["C", 0.1667, 0.1667, 0.369], ["C", 0.3333, 0.5, 0.369], ["C", 0.5, 0.8333, 0.369], ["C", 0.5, 0.3333, 0.369], ["C", 0.6667, 0.6667, 0.369], ["C", 0.8333, 0.0, 0.369], ["C", 0.6667, 0.1667, 0.369], ["C", 0.8333, 0.5, 0.369], ["C", 0.0, 0.8333, 0.369], ["C", 0.0, 0.3333, 0.369], ["H", 0.1667, 0.6667, 0.3454], ["H", 0.3333, 0.0, 0.3454], ["H", 0.1667, 0.1667, 0.3454], ["H", 0.3333, 0.5, 0.3454], ["H", 0.5, 0.8333, 0.3454], ["H", 0.5, 0.3333, 0.3454], ["H", 0.6667, 0.6667, 0.3454], ["H", 0.8333, 0.0, 0.3454], ["H", 0.6667, 0.1667, 0.3454], ["H", 0.8333, 0.5, 0.3454], ["H", 0.0, 0.8333, 0.3454], ["H", 0.0, 0.3333, 0.3454], ["Si", 0.9969, 0.4971, 0.9984], ["Si", 0.1678, 0.8354, 0.9983], ["Si", 0.9983, 0.0003, 0.9983], ["Si", 0.1597, 0.3313, 0.0003], ["Si", 0.333, 0.6651, 0.008], ["Si", 0.3308, 0.1687, 0.9968], ["Si", 0.5039, 0.5001, 0.9988], ["Si", 0.6703, 0.8298, 0.9999], ["Si", 0.4997, 0.0003, 0.9988], ["Si", 0.6644, 0.3333, 0.0011], ["Si", 0.8357, 0.6666, 0.9999], ["Si", 0.8303, 0.1637, 0.0005], ["C", 0.1653, 0.6663, 0.0129], ["C", 0.3336, 0.0006, 0.0122], ["C", 0.1646, 0.1667, 0.0131], ["C", 0.3335, 0.498, 0.0134], ["C", 0.5013, 0.8335, 0.0132], ["C", 0.4975, 0.3329, 0.014], ["C", 0.6678, 0.6646, 0.0139], ["C", 0.8325, 0.9986, 0.014], ["C", 0.6641, 0.1645, 0.0139], ["C", 0.8341, 0.4999, 0.0139], ["C", 0.0021, 0.8344, 0.0131], ["C", 0.9961, 0.3324, 0.0141], ["Si", 0.1655, 0.6666, 0.056], ["Si", 0.3334, 0.0011, 0.0546], ["Si", 0.1659, 0.166, 0.0548], ["Si", 0.3336, 0.4987, 0.0562], ["Si", 0.5008, 0.8343, 0.0562], ["Si", 0.4993, 0.3332, 0.0552], ["Si", 0.6674, 0.6658, 0.0554], ["Si", 0.834, 0.9997, 0.0554], ["Si", 0.6657, 0.1662, 0.0554], ["Si", 0.8333, 0.4997, 0.0553], ["Si", 0.0007, 0.8342, 0.055], ["Si", 0.9984, 0.3324, 0.0555], ["C", 0.1667, 0.5, 0.0694], ["C", 0.3333, 0.8333, 0.0694], ["C", 0.1667, 1.0, 0.0694], ["C", 0.3333, 0.3333, 0.0694], ["C", 0.5, 0.6667, 0.0694], ["C", 0.5, 0.1667, 0.0694], ["C", 0.6667, 0.5, 0.0694], ["C", 0.8333, 0.8333, 0.0694], ["C", 0.6667, 1.0, 0.0694], ["C", 0.8333, 0.3333, 0.0694], ["C", 0.0, 0.6667, 0.0694], ["C", 0.0, 0.1667, 0.0694], ["Si", 0.1667, 0.5, 0.1113], ["Si", 0.3333, 0.8333, 0.1113], ["Si", 0.1667, 1.0, 0.1113], ["Si", 0.3333, 0.3333, 0.1113], ["Si", 0.5, 0.6667, 0.1113], ["Si", 0.5, 0.1667, 0.1113], ["Si", 0.6667, 0.5, 0.1113], ["Si", 0.8333, 0.8333, 0.1113], ["Si", 0.6667, 1.0, 0.1113], ["Si", 0.8333, 0.3333, 0.1113], ["Si", 0.0, 0.6667, 0.1113], ["Si", 0.0, 0.1667, 0.1113], ["C", 0.1667, 0.6667, 0.1252], ["C", 0.3333, 0.0, 0.1252], ["C", 0.1667, 0.1667, 0.1252], ["C", 0.3333, 0.5, 0.1252], ["C", 0.5, 0.8333, 0.1252], ["C", 0.5, 0.3333, 0.1252], ["C", 0.6667, 0.6667, 0.1252], ["C", 0.8333, 0.0, 0.1252], ["C", 0.6667, 0.1667, 0.1252], ["C", 0.8333, 0.5, 0.1252], ["C", 0.0, 0.8333, 0.1252], ["C", 0.0, 0.3333, 0.1252], ["Si", 0.1667, 0.6667, 0.1669], ["Si", 0.3333, 0.0, 0.1669], ["Si", 0.1667, 0.1667, 0.1669], ["Si", 0.3333, 0.5, 0.1669], ["Si", 0.5, 0.8333, 0.1669], ["Si", 0.5, 0.3333, 0.1669], ["Si", 0.6667, 0.6667, 0.1669], ["Si", 0.8333, 0.0, 0.1669], ["Si", 0.6667, 0.1667, 0.1669], ["Si", 0.8333, 0.5, 0.1669], ["Si", 0.0, 0.8333, 0.1669], ["Si", 0.0, 0.3333, 0.1669], ["C", 1.0, 0.5, 0.1807], ["C", 0.1667, 0.8333, 0.1807], ["C", 0.0, 0.0, 0.1807], ["C", 0.1667, 0.3333, 0.1807], ["C", 0.3333, 0.6667, 0.1807], ["C", 0.3333, 0.1667, 0.1807], ["C", 0.5, 0.5, 0.1807], ["C", 0.6667, 0.8333, 0.1807], ["C", 0.5, 1.0, 0.1807], ["C", 0.6667, 0.3333, 0.1807], ["C", 0.8333, 0.6667, 0.1807], ["C", 0.8333, 0.1667, 0.1807], ["Si", 1.0, 0.5, 0.2225], ["Si", 0.1667, 0.8333, 0.2225], ["Si", 0.0, 0.0, 0.2225], ["Si", 0.1667, 0.3333, 0.2225], ["Si", 0.3333, 0.6667, 0.2225], ["Si", 0.3333, 0.1667, 0.2225], ["Si", 0.5, 0.5, 0.2225], ["Si", 0.6667, 0.8333, 0.2225], ["Si", 0.5, 1.0, 0.2225], ["Si", 0.6667, 0.3333, 0.2225], ["Si", 0.8333, 0.6667, 0.2225], ["Si", 0.8333, 0.1667, 0.2225], ["C", 0.1667, 0.6667, 0.2365], ["C", 0.3333, 0.0, 0.2365], ["C", 0.1667, 0.1667, 0.2365], ["C", 0.3333, 0.5, 0.2365], ["C", 0.5, 0.8333, 0.2365], ["C", 0.5, 0.3333, 0.2365], ["C", 0.6667, 0.6667, 0.2365], ["C", 0.8333, 0.0, 0.2365], ["C", 0.6667, 0.1667, 0.2365], ["C", 0.8333, 0.5, 0.2365], ["C", 0.0, 0.8333, 0.2365], ["C", 0.0, 0.3333, 0.2365], ["H", 0.1667, 0.6667, 0.2601], ["H", 0.3333, 0.0, 0.2601], ["H", 0.1667, 0.1667, 0.2601], ["H", 0.3333, 0.5, 0.2601], ["H", 0.5, 0.8333, 0.2601], ["H", 0.5, 0.3333, 0.2601], ["H", 0.6667, 0.6667, 0.2601], ["H", 0.8333, 0.0, 0.2601], ["H", 0.6667, 0.1667, 0.2601], ["H", 0.8333, 0.5, 0.2601], ["H", 0.0, 0.8333, 0.2601], ["H", 0.0, 0.3333, 0.2601], ["O", 0.3506, 0.8112, 0.8527], ["Y", 0.3715, 0.5434, 0.8042], ["Y", 0.2506, 0.9491, 0.8679], ["O", 0.5019, 0.809, 0.9091], ["Lu", 0.7061, 0.4524, 0.7338], ["Lu", 0.7511, 0.2222, 0.8717], ["N", 0.331, 0.176, 0.9595], ["Lu", 0.2074, 0.3356, 0.7461], ["O", 0.1682, 0.8263, 0.9618], ["O", 0.3815, 0.0024, 0.9057], ["O", 0.8376, 0.9223, 0.7011], ["Lu", 0.2329, 0.1732, 0.6714], ["O", 0.9908, 0.9927, 0.9625], ["O", 0.824, 0.1575, 0.9644], ["O", 0.6021, 0.2784, 0.8507], ["O", 0.7923, 0.1354, 0.6428], ["O", 0.1317, 0.8633, 0.8202], ["O", 0.7863, 0.193, 0.7927], ["O", 0.5225, 0.711, 0.6987], ["O", 0.6758, 0.3541, 0.6404], ["Lu", 0.9845, 0.5346, 0.6968], ["O", 0.5031, 0.5013, 0.9625], ["O", 0.9751, 0.3491, 0.855], ["Y", 0.0354, 0.1532, 0.8742], ["O", 0.4063, 0.0867, 0.7958], ["N", 0.1722, 0.9787, 0.6994], ["O", 0.3308, 0.6842, 0.6415], ["Y", 0.7005, 0.5008, 0.9317], ["O", 0.0421, 0.9499, 0.8852], ["Lu", 0.6793, 0.9722, 0.9355], ["O", 0.4811, 0.9854, 0.7073], ["O", 0.7589, 0.782, 0.8375], ["Lu", 0.7511, 0.973, 0.8101], ["N", 0.1161, 0.7199, 0.8904], ["O", 0.8418, 0.6677, 0.9638], ["O", 0.9971, 0.4714, 0.6466], ["O", 0.374, 0.5467, 0.855], ["O", 0.3712, 0.171, 0.641], ["Lu", 0.0226, 0.9991, 0.7343], ["Y", 0.6082, 0.1886, 0.6736], ["Y", 0.3778, 0.0673, 0.743], ["O", 0.197, 0.3234, 0.7947], ["O", 0.1997, 0.3343, 0.6975], ["Y", 0.9685, 0.3235, 0.9334], ["O", 0.9411, 0.5303, 0.7427], ["O", 0.1668, 0.5746, 0.8128], ["O", 0.1552, 0.3451, 0.9645], ["O", 0.8322, 0.5374, 0.8019], ["O", 0.5055, 0.9935, 0.9615], ["O", 0.3314, 0.5628, 0.7552], ["Lu", 0.336, 0.5437, 0.672], ["O", 0.1376, 0.825, 0.6417], ["O", 0.8327, 0.2869, 0.6994], ["Y", 0.2987, 0.7968, 0.926], ["O", 0.4882, 0.3569, 0.9072], ["Y", 0.6214, 0.2881, 0.8034], ["Lu", 0.318, 0.3457, 0.9369], ["O", 0.5212, 0.7832, 0.8071], ["Lu", 0.0221, 0.6965, 0.7768], ["Lu", 0.654, 0.5099, 0.6647], ["O", 0.6823, 0.8129, 0.6398], ["Lu", 0.5004, 0.1737, 0.935], ["Y", 0.9603, 0.8463, 0.669], ["Lu", 0.9177, 0.7492, 0.8642], ["Lu", 0.765, 0.152, 0.7448], ["O", 0.6156, 0.2403, 0.7523], ["O", 0.8316, 0.6627, 0.6392], ["Lu", 0.1758, 0.5784, 0.8612], ["O", 0.4826, 0.5073, 0.6414], ["N", 0.5006, 0.9847, 0.6463], ["Lu", 0.6966, 0.7678, 0.7343], ["O", 0.8438, 0.1124, 0.9019], ["O", 0.7462, 0.315, 0.9124], ["O", 0.6681, 0.8246, 0.9646], ["O", 0.6175, 0.5624, 0.7553], ["O", 0.2289, 0.1455, 0.7558], ["N", 0.9009, 0.8186, 0.765], ["O", 0.9786, 0.1081, 0.8242], ["Y", 0.543, 0.7871, 0.863], ["O", 0.2668, 0.831, 0.7598], ["Y", 0.987, 0.2552, 0.6664], ["Lu", 0.7178, 0.6444, 0.7989], ["Y", 0.1787, 0.0987, 0.8062], ["Lu", 0.4557, 0.3653, 0.8601], ["Y", 0.3501, 0.8584, 0.8068], ["O", 0.6718, 0.0169, 0.8477], ["Lu", 0.6444, 0.9121, 0.6722], ["O", 0.1533, 0.3348, 0.904], ["O", 0.8061, 0.6854, 0.9026], ["O", 0.2618, 0.1726, 0.8514], ["Y", 0.9982, 0.8409, 0.9335], ["O", 0.6596, 0.3331, 0.9655], ["O", 0.6398, 0.9189, 0.7512], ["Lu", 0.3, 0.8649, 0.6722], ["O", 0.0029, 0.4994, 0.9627], ["O", 0.1913, 0.3537, 0.6414], ["N", 0.025, 0.0526, 0.6458], ["O", 0.5515, 0.3387, 0.6974], ["Lu", 0.3873, 0.7555, 0.7334], ["O", 0.8287, 0.6117, 0.6971], ["Lu", 0.0055, 0.3232, 0.8095], ["O", 0.9805, 0.1816, 0.7455], ["O", 0.5249, 0.4479, 0.8142], ["O", 0.223, 0.6575, 0.6978]]}, "definitions": "The barrier for holes is the channel's valence edge less the insulator's, and that for electrons is the insulator's conduction edge less the channel's. By our own rule, the glass's valence edge passes over one filled level for every 20 anions, which in oxides usually puts it 0.2 to 0.7 eV under the highest, and with nitrogen can put it further. Its conduction edge passes over up to as many empty levels that are spread over fewer than ten atoms.", "run_times": ["r²SCAN and HSE06 on the channel's crystal (8 atoms): 8 s on 16 vCPUs (Intel Xeon).", "melt, quench and vibrations of the glass with PET-MAD, 6 runs (97 atoms): 1,610 to 1,893 s each on 4 vCPUs (AMD EPYC).", "r²SCAN relaxation of the glass in the DFT code, 6 runs (97 atoms): 231 to 639 s each on 16 vCPUs (AMD EPYC, Intel Xeon).", "levels of the glass in the DFT code, once with HSE06 and twice with dielectric-dependent PBE0, 6 runs (97 atoms): 412 to 849 s each on 16 vCPUs (AMD EPYC, Intel Xeon).", "melt and quench of the insulator on the channel with PET-MAD, 10 runs (272 atoms): 753 to 1,747 s each on 16 vCPUs (AMD EPYC, Intel Xeon).", "r²SCAN relaxation of the stack in the DFT code, 10 runs (368 atoms): 267 to 894 s each on 16 vCPUs (AMD EPYC, Intel Xeon)."]}